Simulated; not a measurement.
{"property": "XPS core-level shifts at a defect", "host": "monoclinic HfO₂", "formula": "HfO2", "space_group": "P2_1/c", "defect": "S on a site of O next to an interstitial Li", "symbol": "S_O–Li_i(+1)", "charge": 1, "series": ["Core-level shifts of S in monoclinic HfO₂", "Core-level shifts of Li in monoclinic HfO₂", "Core-level shifts of the host's atoms around a guest on a site of O next to an interstitial Li in monoclinic HfO₂"], "method": "Every value is calculated by DFT, and not measured, in the plane-wave PAW program VASP 6.6.1. The cell has 144 sites, on a lattice from r²SCAN in our DFT code, with one mean-value k-point, a cutoff of 410 eV and the PAW files Hf_sv_GW, Li_GW, O and S_GW. The start is the lowest state of this charge in an earlier search of many sites, shapes and spins, in r²SCAN and HSE06. Its relaxation is in the meta-GGA r²SCAN, as a closed shell. That state's bonds, charges and core levels are used to choose at most three atoms, within 5.5 Å of the defect. On that structure, r²SCAN, the screened hybrid HSE06 and the GGA PBEsol give each one's binding energy as the difference of two total energies (ΔSCF), without and with a whole core hole. Its electron leaves the cell, the valence electrons relax, and the atoms and the other core electrons are held. The hole has no spin, and there is no spin–orbit coupling. Such an energy holds a constant of the PAW file, so only its shift is given, from a reference in the same supercell. Our own code aligns each cell with the perfect one by its far atoms' core levels, and takes out the potential of a charged defect's images, as Kumagai and Oba's point charges (Phys. Rev. B 89, 195205) in the crystal's calculated static permittivity. Bader charges are from critic2, with the smooth valence density summed in the whole density's basins, so they can differ from all-electron ones. The warm-ups start from neutral atoms' density, which in a charged cell draws a harmless warning from VASP's mixer (BRMIX).", "definitions": "A positive shift is to a higher binding energy. It's that between two peaks of one sample, with one Fermi level, in the limit of few defects. A defect that moves the Fermi level also moves all the peaks together, which isn't counted. A charged defect's own potential is counted, with no screening by free carriers or by a nearby defect of the other sign. The initial-state part is from the Kohn–Sham core level in the ground state, and the screening part is the rest, which is negative where the electrons screen the hole better than at the reference. The final state is the one that an SCF with a closed shell reached, and there are no satellites, widths or intensities. Few atoms lie beside a dilute defect, so a shift doesn't show that its peak could be seen. A small v is a vacancy.", "lab_check": "This method missed its lab check, whose mark was a mean miss of 25%. On 36 shifts of a host's atom with one or two known bonds changed, r²SCAN's mean miss was 0.63 eV, or 56% of the measured shifts' mean size (59% in HSE06 and 52% in PBEsol). Of the 34 that were measured at 0.3 eV or more, it gave 33 the right sign and 1 almost no shift, but it gave the smaller shift of Si–H in silicon the wrong sign. All are lines of O, C, Si, Ge or As, so no metal's line was checked, and none was measured at a lone defect in a bulk crystal. They are of the same bond at a surface, at an interface or in a film, where its strain, screening and charge differ. Our shift was too large in 13 of the 14 where our defect was charged (mostly O–H), and too small in 15 of the 22 where it was neutral. On 6 shifts between two forms of a guest, mostly in heavily doped or implanted samples, r²SCAN's mean miss was 2.55 eV (89%), with every sign right. Most of that miss is from two shifts in SiO₂ between forms of opposite charge, which it made about 2.5 times too large.", "known_error": "In our tests in r²SCAN, a cell about twice as large moved 35 shifts at 16 charged defects by a mean 0.02 eV (1.5% of their mean size) and at most 0.08, and 12 shifts at 6 neutral ones by a mean 0.04 eV (6%) and at most 0.15, at a deep defect in silicon. A cutoff of 600 eV with harder PAW files for the light elements moved 20 shifts by a mean 0.01 eV (0.7%). Like atoms' core levels in the perfect cells differ by up to 0.04 eV, and mostly by under 0.01, so a shift of under 0.1 eV means little. Searching 61 defects again, with three times the random moves, found a lower state at 7 of their 183 stable charges (4%).", "notes": ["In our tests on a few gas molecules, the frozen core of this PAW file for S made S 2p shifts about 6% larger than all-electron ΔSCF's in PySCF.", "In our tests on a few gas molecules, this PAW file for Hf, with its frozen core, made Hf 4f shifts from the HfO₂ molecule's line about 0.3 eV (19%) larger than all-electron ΔSCF's in PySCF."], "lines": [{"line": "S 2p", "atom": "S1", "which": "the defect's own S", "neighbours_in_r²SCAN": "5 Hf at 2.37 to 3.27 Å, 7 O at 2.66 to 2.98 Å and 1 Li at 2.68 Å", "Bader_charge_in_r²SCAN_e": -1.13, "against": "the line of S_O(0) in the same crystal", "shift_eV": {"r²SCAN": 0.27, "HSE06": 0.27, "PBEsol": 0.25}, "agreement_between_methods": "The three methods agree on the sign. They span 0.02 eV, or 8% of their mean size.", "parts_in_r²SCAN_eV": {"initial_state": 0.26, "screening": 0.01}, "alignment_and_images_included_in_r²SCAN_eV": 0.19, "reference_sites_in_r²SCAN": [{"neighbours": "5 Hf at 2.37 to 3.18 Å and 8 O at 2.68 to 3.00 Å", "Bader_charge_e": -1.11}]}, {"line": "Li 1s", "atom": "Li2", "which": "the defect's own Li", "neighbours_in_r²SCAN": "4 O at 1.82 to 2.14 Å, 3 Hf at 2.49 to 2.83 Å and 1 S at 2.68 Å", "Bader_charge_in_r²SCAN_e": 0.83, "against": "the line of Li_Hf(-3) in the same crystal", "shift_eV": {"r²SCAN": 1.28, "HSE06": 1.24, "PBEsol": 1.1}, "agreement_between_methods": "The three methods agree on the sign. They span 0.18 eV, or 15% of their mean size.", "parts_in_r²SCAN_eV": {"initial_state": 2.03, "screening": -0.75}, "alignment_and_images_included_in_r²SCAN_eV": 0.98, "reference_sites_in_r²SCAN": [{"neighbours": "6 O at 1.94 to 2.52 Å", "Bader_charge_e": 0.89}]}, {"line": "Hf 4f", "atom": "Hf7", "which": "the Hf whose bonds the defect changes most, or one of several such, which is on or near a site of its own, 2.4 Å from the nearest part of the defect", "neighbours_in_r²SCAN": "6 O at 2.03 to 2.41 Å, 1 S at 2.37 Å and 1 Li at 2.49 Å", "Bader_charge_in_r²SCAN_e": 2.5, "against": "the line of Hf in the perfect crystal", "shift_eV": {"r²SCAN": -0.1, "HSE06": -0.09, "PBEsol": -0.11}, "agreement_between_methods": "The three methods don't settle the sign, as at least one is within 0.1 eV of zero. They span 0.02 eV.", "parts_in_r²SCAN_eV": {"initial_state": 0.09, "screening": -0.19}, "alignment_and_images_included_in_r²SCAN_eV": 0.26, "reference_sites_in_r²SCAN": [{"neighbours": "7 O at 2.04 to 2.25 Å", "Bader_charge_e": 2.65}]}], "structure_in_r²SCAN": {"shape": "One S lies 0.53 Å from a 3-fold site of O, with 3 Hf at 2.37 to 2.49 Å, 7 O at 2.66 to 2.98 Å and 1 Li at 2.68 Å. One Li lies between the sites, with 4 O at 1.82 to 2.14 Å, 3 Hf at 2.49 to 2.83 Å and 1 S at 2.68 Å. Those two atoms are 2.68 Å apart. The site of O that holds S is of kind 2 of 2, which has 3 Hf at 2.04 to 2.14 Å in the perfect crystal.", "largest_force_eV_per_Å": 0.03, "triplet_above_the_closed_shell_at_this_structure_and_k_point_eV": 4.11, "nearest_and_most_shifted_atoms": {"columns": "atom, x, y and z (Å from the defect's middle), Bader charge (e), and initial-state shift (eV; Hf 4f, Li 1s, O 1s and S 2p) from its own site in the perfect crystal, or for one of the defect's own atoms from its reference", "rows": ["S1 -0.095 -1.117 0.732 -1.13 +0.26", "Li2 0.095 1.117 -0.732 +0.83 +2.03", "O3 1.083 2.538 -1.306 -1.34 +0.39", "O4 0.537 0.027 -2.193 -1.35 +0.43", "O5 -1.672 2.123 -0.348 -1.38 +0.46", "O6 0.577 1.712 1.268 -1.33 +0.35", "Hf7 -1.346 0.822 1.272 +2.50 +0.09", "Hf8 2.077 -2.062 0.601 +2.55 +0.08", "Hf9 -0.640 -1.607 -1.646 +2.58 +0.29", "Hf10 2.376 1.060 -2.076 +2.63 +0.34", "O11 -2.255 -0.370 -0.620 -1.36 +0.08", "O12 0.827 -3.639 1.219 -1.28 +0.08", "O13 -0.501 0.229 3.155 -1.29 +0.17", "O14 -1.264 2.171 -2.962 -1.36 +0.19", "O15 1.157 -2.577 -1.335 -1.30 +0.20", "Hf16 -0.638 3.711 -1.594 +2.64 +0.18", "O17 2.926 -0.425 -0.618 -1.35 +0.32", "Hf18 1.362 1.080 3.202 +2.66 +0.35", "O19 -2.265 2.298 2.324 -1.33 +0.55"]}, "references": {"Li_Hf(-3)": "One Li lies on a 7-fold site of Hf, with 6 O at 1.94 to 2.52 Å.", "S_O(0)": "One S lies 0.70 Å from a 3-fold site of O, with 4 Hf at 2.37 to 3.05 Å and 8 O at 2.68 to 3.00 Å. The site of O that holds S is of kind 2 of 2, which has 3 Hf at 2.04 to 2.14 Å in the perfect crystal."}, "primitive_cell_Å": ["5.1136 0.0000 -0.0068", "0.0000 5.1816 0.0000", "-0.8647 0.0000 5.2237"], "supercell_matrix": [[-1, 2, -1], [1, 2, 1], [2, -1, -1]], "nearest_image_Å": 12.4}, "run_times": ["r²SCAN relaxation in VASP, with core levels and a triplet's single point, 3 runs (144 to 145 atoms): 564 to 1,094 s each on 16 vCPUs (AMD EPYC).", "r²SCAN relaxation of the perfect cell in VASP, with core levels and Bader charges (144 atoms): 341 s on 16 vCPUs (AMD EPYC).", "r²SCAN single point in VASP, and its Bader charges in critic2, 4 runs (144 to 145 atoms): 232 to 348 s each on 16 vCPUs (AMD EPYC, Intel Xeon).", "r²SCAN single points without a core hole and with each, in VASP, from a semilocal warm-up, 5 runs (144 to 145 atoms): 305 to 967 s each on 16 vCPUs (AMD EPYC, Intel Xeon).", "HSE06 single point without a core hole, in VASP, from a semilocal warm-up, 4 runs (144 to 145 atoms): 1,096 to 1,992 s each on 16 vCPUs (AMD EPYC, Intel Xeon).", "HSE06 single point with a core hole, in VASP, from a semilocal warm-up, 8 runs (144 to 145 atoms): 1,099 to 2,380 s each on 16 vCPUs (AMD EPYC, Intel Xeon).", "PBEsol single points without a core hole and with each, in VASP, from a semilocal warm-up, 5 runs (144 to 145 atoms): 185 to 641 s each on 16 vCPUs (AMD EPYC).", "PBEsol single point without a core hole, in VASP, from a semilocal warm-up (144 atoms): 222 s on 16 vCPUs (AMD EPYC)."]}